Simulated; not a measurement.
{"formula": "C12H18", "space_group": "R-3", "property": "band gap", "method": {"name": "HSE06, without phonons or spin–orbit coupling, but for the values that name the coupling", "program": "dft", "known_error": "In our tests on crystals of molecules or rare-gas atoms, HSE06's gap was 2 to 4.6 eV narrower than our G₀W₀'s and 3.8 narrower than one measured band gap, though 0.3 above one edge of absorption."}, "notes": ["Coordinates of k are in the reciprocal axes of the conventional cell.", "The remaining notes are on the crystal's structure and ground state.", "A measured crystal that otherwise matches it is reported with a distortion to a lower symmetry, which the calculated one lacks."], "structure": {"cell": {"a": 8.665, "c": 10.514}, "sites": [["C", "18f", 0.0483, 0.4664, 0.3242], ["C", "18f", 0.0645, 0.8803, 0.001], ["H", "18f", 0.0365, 0.7417, 0.3921], ["H", "18f", 0.0454, 0.2217, 0.7514], ["H", "18f", 0.0745, 0.858, 0.6059]], "relaxed_in": "r²SCAN+rVV10", "starting_structure": "a measured one, of the deuterated compound, from the Crystallography Open Database"}, "values": {"band_gap_eV": 4.94, "gap_type": "indirect, but nearly direct", "valence_top_at": "Γ", "conduction_bottom_at": "zone-boundary point k = (0.5, 0, 0.5)", "least_direct_gap_eV": 4.97, "least_direct_gap_at": "zone-boundary point k = (0.5, 0, 0.5)", "band_gap_with_spin_orbit_eV": 4.94}, "ground_state": {"method": "r²SCAN+rVV10", "program": "dft", "energy_above_hull_meV_per_atom": 65, "band_gap_eV": 4.18, "magnetic_order": "none"}, "notes_on_the_results": {"notes": ["Spin–orbit coupling doesn't change the gap in r²SCAN on this structure, and so is taken not to change HSE06's.", "The remaining notes are on the crystal's structure and ground state.", "The crystal's relaxation began in space group P-1 with 30 atoms in the primitive cell, and ended within 0.03 Å of the higher symmetry of space group R-3."]}, "run_times": {"this_property": ["HSE06 single point with band energies (30 atoms, 3×3×3 k-mesh, bands at 8 k-points): 22 s on 16 vCPUs (Intel Xeon).", "r²SCAN single point, 2 runs (30 atoms): 7 s (48 k-points) and 12 s (180 k-points) on 16 vCPUs (Intel Xeon).", "r²SCAN single point with band energies, 3 runs (30 atoms, 48 k-points): from 3 s (bands at 45 k-points) to 18 s (bands at 103 k-points) on 16 vCPUs, summing to 33 s.", "r²SCAN+SOC single point with band energies (30 atoms, 48 k-points, with a search for the band edges over many further k-points): 17 s on 16 vCPUs (Intel Xeon).", "Together these used 24 vCPU-minutes.", "Of these, the runs added for a study of the band edges with spin–orbit coupling (methods run: r²SCAN, r²SCAN+SOC) used 18 vCPU-minutes.", "A calculation may also rest on runs that weren't added for it."]}}